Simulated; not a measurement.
{"formula": "TlBa2O3Br", "space_group": "P4/nmm", "property": "band gap", "method": {"name": "HSE06, without phonons or spin–orbit coupling, but for the values that name the coupling", "program": "dft", "known_error": "In our tests on 150 semiconductors to which it gave 1 to 4 eV, HSE06 missed the measured gap by 0.3 eV on average, and was up to about 1 eV too narrow in ionic ones."}, "notes": ["The change that spin–orbit coupling makes to the gap is from HSE06 made self-consistent with it."], "values": {"band_gap_eV": 1.02, "gap_type": "indirect", "valence_top_at": "A", "conduction_bottom_at": "Γ", "least_direct_gap_eV": 2.18, "least_direct_gap_at": "Γ", "band_gap_with_spin_orbit_eV": 0.99, "least_direct_gap_with_spin_orbit_eV": 2.15}, "structure": {"origin_choice": 2, "cell": {"a": 4.375, "c": 15.481}, "sites": [["Tl", "2c", 0.25, 0.25, 0.2074], ["Ba", "2c", 0.25, 0.25, 0.6585], ["Ba", "2c", 0.25, 0.25, 0.9065], ["Br", "2c", 0.25, 0.25, 0.4244], ["O", "2c", 0.25, 0.25, 0.0668], ["O", "4f", 0.75, 0.25, 0.2323]], "relaxed_in": "r²SCAN", "starting_structure": "a calculated one, made by putting other elements into a structure from the Materials Project or the Crystallography Open Database and relaxing it with the learned potential PET-OMat"}, "ground_state": {"method": "r²SCAN", "program": "dft", "energy_above_hull_meV_per_atom": 17, "band_gap_eV": 0.42, "band_gap_with_spin_orbit_eV": 0.39, "magnetic_order": "none"}, "notes_on_the_results": {"notes": ["The remaining notes are on the crystal's structure and ground state.", "The crystal lies 17 meV per atom above another structure of this formula, one from our own calculations in space group P6_3/mmc."]}, "run_times": {"this_property": ["HSE06 single point with band energies, 2 runs (14 atoms): 13 s (16 k-points, bands at 1 k-point) and 16 s (50 k-points, bands at 2 k-points) on 16 vCPUs (AMD EPYC).", "HSE06+SOC single point with band energies (14 atoms, 16 k-points, bands at 1 k-point): 3.3 min on 16 vCPUs (Intel Xeon).", "Together these used 60 vCPU-minutes."]}}